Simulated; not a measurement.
{"formula": "Pm2O3", "space_group": "P-3m1", "property": "Bader charges", "method": {"name": "r²SCAN, with Bader's analysis of the density", "program": "our DFT code", "known_error": "In our tests on ten compounds of lanthanides with 4f in the core, our DFT code's charge on the lanthanide was 0.03 to 0.08 e higher than VASP's, and no other element's differed by more."}, "notes": ["Sites are numbered by element in the order of the structure's list, and are given only where an element's atoms differ by 0.05 e or more.", "A Bader charge is not an oxidation state: in a salt it's usually smaller, and in an alloy it also counts how the atoms share the space.", "Our own script averages the atoms' charges, and gives any maximum of the density on a bond between two like atoms of a non-metal or metalloid to those atoms.", "The remaining notes are on the crystal's structure and ground state.", "A real form can lie above another if it is made at high pressure or temperature. DFT can also misrank two forms, as r²SCAN puts rutile above anatase, and hcp Co above bcc.", "Pm is calculated as trivalent, with its 4f electrons held in the core, so their moment and levels are left out. Its PAW file is pslibrary's, regenerated with an added f projector that was set by agreement with VASP.", "The gap in r²SCAN is usually too narrow, but the 4f levels that are left out, above all Pr's and Tb's, can really lie inside a wide gap, and make the real one narrower still."], "caution": "The crystal's structure or ground state is in some doubt; see the notes after the results.", "values": {"mean_charges_e": {"Pm": 2.14, "O": -1.43}, "charges_of_unlike_sites_e": {"O1": -1.48, "O2": -1.4}, "mean_basin_volumes_Å3": {"Pm": 16.1, "O": 14.3}}, "structure": {"cell": {"a": 3.812, "c": 5.983}, "sites": [["Pm", "2d", "1/3", "2/3", 0.2481], ["O", "1a", 0, 0, 0], ["O", "2d", "1/3", "2/3", 0.6455]], "relaxed_in": "r²SCAN", "starting_structure": "a calculated one from the Materials Project"}, "ground_state": {"method": "r²SCAN", "program": "our DFT code", "energy_above_hull_meV_per_atom": 11, "magnetic_order_without_4f_moments": "none"}, "notes_on_the_results": {"notes": ["The remaining notes are on the crystal's structure and ground state.", "The crystal lies 11 meV per atom above another structure of this formula, one from the Materials Project in space group Ia-3."]}, "run_times": {"this_property": ["Our DFT code, r²SCAN single point with Bader charges (5 atoms, 700 k-points): 10 s on 4 vCPUs (AMD EPYC)."]}}